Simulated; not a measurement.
{"formula": "KHgPuS3", "space_group": "Cmcm", "property": "band gap", "method": {"name": "HSE06, without phonons or spin–orbit coupling", "program": "dft", "known_error": "We have no test on such magnets, and in our tests on four magnetic dioxides of actinides HSE06 missed the measured gap by 0.3 eV on average."}, "notes": ["Spin–orbit coupling, which is left out, splits a partly filled f shell, and may change this gap markedly.", "The remaining notes are on the crystal's structure and ground state.", "A partly filled 5f shell has several states in r²SCAN, and a calculation can end in one that is up to 0.1 eV per atom above the lowest, with another gap and another ranking of the magnetic orders.", "r²SCAN puts the filled 5f levels of plutonium too high and the empty ones too low, so the real gap may be much wider than r²SCAN's.", "r²SCAN+rVV10 can choose the wrong magnetic order, or give one to a crystal that really has none."], "caution": "The crystal's structure or ground state is in some doubt; see the notes after the results.", "structure": {"cell": {"a": 4.163, "b": 13.979, "c": 10.799}, "sites": [["K", "4c", 0, 0.2608, 0.25], ["Hg", "4c", 0, 0.551, 0.25], ["Pu", "4a", 0, 0, 0], ["S", "4c", 0, 0.9324, 0.25], ["S", "8f", 0, 0.3685, 0.5472]], "relaxed_in": "r²SCAN+rVV10", "starting_structure": "a calculated one from the Alexandria database"}, "values": {"band_gap_eV": 1.92, "gap_type": "direct", "valence_top_at": "Γ", "conduction_bottom_at": "Γ", "least_direct_gap_eV": 1.92, "band_gap_with_spin_orbit_eV": null}, "ground_state": {"method": "r²SCAN+rVV10", "program": "dft", "energy_above_hull_meV_per_atom": 39, "band_gap_eV": 0.63, "band_gap_with_spin_orbit_eV": 0.61, "magnetic_order": "ferromagnetic", "kind_of_order_is_decided_in_this_method": false}, "notes_on_the_results": {"notes": ["Both edges belong to the majority spin.", "HSE06 with spin–orbit coupling isn't set up here for magnets. The change that the coupling makes in r²SCAN+rVV10 would leave a gap of 1.90 eV, but what it does to this partly filled shell there needn't hold in HSE06.", "The remaining notes are on the crystal's structure and ground state.", "The ground state's moments on plutonium are the spins alone, without the orbital moments that spin–orbit coupling brings. The real moments on plutonium, and their order, may be quite different, or they may vanish.", "The magnetic order is undecided, since the lowest states are too close to rank with confidence."]}, "run_times": {"this_property": ["HSE06 single point with band energies, 2 runs (12 atoms, 24 k-points, bands at 5 k-points, spin-polarised): 4.1 min each on 16 vCPUs (Intel Xeon).", "PBEsol+U single point, 2 runs (12 atoms, 12 k-points, spin-polarised): 14 to 24 s each on 4 vCPUs (Intel Xeon).", "PBEsol+U search for the lowest filling of the orbitals (12 atoms, 12 k-points, spin-polarised, light settings): 90 s on 4 vCPUs (Intel Xeon).", "Together these used 2.3 vCPU-hours."]}}